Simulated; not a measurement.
{"formula": "K6AgF12", "space_group": "R-3", "property": "orbital make-up of the electronic states", "method": {"name": "r²SCAN, with Löwdin's projections of the states", "program": "our DFT code", "known_error": "In our tests on 61 crystals, our DFT code and VASP agreed within 0.05 eV on a centre and 1 point on a share nine times in ten, but another choice of orbitals often changes a share by 10 to 60% of itself, and typically moves a centre by 0.1 eV, or by 0.3 for an early metal's d and 0.7 for a metal's p."}, "notes": ["Our DFT code projects the states on free atoms' orbitals, made orthogonal by Löwdin's method, and our own script averages over energy, so counts and shares are approximate.", "A shell's centre is the mean energy of the middle 80% of its filled states, over all its element's atoms, and its marks are the means around their 10% and 90% points. Its count includes its share of the bonds, so a formally empty shell has one too.", "What a shell has below the lowest energy that is counted, as in the 2s bands of N, O and F, is left out, so its count can be short.", "Energies are from the valence-band top, and states are counted down to −12 eV, or −17 for K 3p. A shell may have gaps between its marks, so its centre is a mean and needn't be a level. Weight in a distant band can pull a mark far out, and the centre too.", "The shares of the highest filled and the lowest empty state are means over any states that are degenerate with them. Those within 0.3 eV can differ, since a flatter band nearby can outweigh that state.", "The rest of the states lies in shells that aren't named, such as most elements' outer s, or in no orbital, as between the atoms. Most metals' empty p shells aren't projected on, so their neighbours' counts and shares take in part of that weight.", "The remaining notes are on the crystal's structure and ground state.", "r²SCAN can choose the wrong magnetic order, or give one to a crystal that really has none."], "caution": "The crystal's structure or ground state is in some doubt; see the notes after the results.", "structure": {"cell": {"a": 11.011, "c": 10.272}, "sites": [["K", "18f", 0.0576, 0.4825, 0.3228], ["Ag", "3a", 0, 0, 0], ["F", "18f", 0.0382, 0.1763, 0.8918], ["F", "18f", 0.0902, 0.2643, 0.389]], "relaxed_in": "r²SCAN", "starting_structure": "a calculated one from the Alexandria database"}, "values": {"filled_shells": {"K 3p": {"electrons_per_atom": 6.0, "centre_eV": -10.73, "lower_mark_eV": -10.9, "upper_mark_eV": -10.6}, "Ag 4d": {"electrons_per_atom": 8.9, "centre_eV": -3.39, "lower_mark_eV": -5.1, "upper_mark_eV": -0.6}, "F 2p": {"electrons_per_atom": 5.6, "centre_eV": -2.41, "lower_mark_eV": -4.1, "upper_mark_eV": -1.4}}, "shares_within_0.3_eV_of_the_valence_band_top_percent": {"F 2p": 61, "Ag 4d": 36, "the rest": 2}, "shares_within_0.3_eV_of_the_conduction_band_bottom_percent": {"F 2p": 97, "the rest": 3}, "shares_of_the_highest_filled_state_percent": {"F 2p": 62, "Ag 4d": 36, "the rest": 2}, "shares_of_the_lowest_empty_state_percent": {"F 2p": 94, "the rest": 6}, "other_spins_edge_below_the_valence_band_top_eV": 0.98, "other_spins_edge_above_the_conduction_band_bottom_eV": 1.08, "top_and_bottom_have_opposite_spins": false}, "ground_state": {"method": "r²SCAN", "program": "our DFT code", "energy_above_hull_meV_per_atom": 53, "magnetic_order": "ferrimagnetic"}, "notes_on_the_results": {"notes": ["The highest energy at which K 3p holds most of the states is −10.61 eV, and the next band begins 5.10 eV above that.", "The remaining notes are on the crystal's structure and ground state.", "Without a U, the gap in r²SCAN of a compound with moments on an open d shell can be several times too narrow."]}, "run_times": {"this_property": ["Our DFT code, r²SCAN single point with density of states (19 atoms, 5×5×5 k-mesh, 8×8×8 k-mesh for the density of states, spin-polarised): 71 s on 16 vCPUs (Intel Xeon)."]}}